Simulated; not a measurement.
{"formula": "Ti2V2Al3", "space_group": "Cmmm", "property": "electric field gradients and quadrupole couplings", "method": {"name": "r²SCAN", "program": "dft", "known_error": "In our tests on 74 crystals, 83 quadrupole couplings of various elements lay typically 10% from the measured ones, and within 25% four times in five, though small ones can be far off."}, "notes": ["The gradients are for atoms at rest. Vzz is the tensor's principal value of largest size. A coupling is the size of eQVzz/h, for the isotope's tabulated quadrupole moment Q (Stone, IAEA, INDC(NDS)-0833, 2021). A site's number counts its element's sites in the structure's order."], "caution": "Some of these results are doubtful; see the notes after them.", "structure": {"cell": {"a": 4.236, "b": 18.603, "c": 2.674}, "sites": [["Ti", "4i", 0, 0.0737, 0], ["V", "4i", 0, 0.2144, 0], ["Al", "2c", 0.5, 0, 0.5], ["Al", "4j", 0, 0.3459, 0.5]], "relaxed_in": "r²SCAN", "starting_structure": "a calculated one from the Alexandria database"}, "values": {"sites": {"Ti": {"Vzz_1e21_V_per_m2": 2.34, "asymmetry": 0.53, "isotope": "49Ti", "quadrupole_coupling_size_MHz": 14.0, "highest_NQR_line_MHz": 2.91}, "V": {"Vzz_1e21_V_per_m2": -0.96, "asymmetry": 0.34, "isotope": "51V", "quadrupole_coupling_size_MHz": 1.21, "highest_NQR_line_MHz": 0.255}, "Al1": {"Vzz_1e21_V_per_m2": -2.76, "asymmetry": 0.52, "Vzz_axis": "along a", "isotope": "27Al", "quadrupole_coupling_size_MHz": 9.8, "highest_NQR_line_MHz": 2.8}, "Al2": {"Vzz_1e21_V_per_m2": -1.78, "asymmetry": 0.37, "Vzz_axis": "along a", "isotope": "27Al", "quadrupole_coupling_size_MHz": 6.32, "highest_NQR_line_MHz": 1.85}}}, "ground_state": {"method": "r²SCAN", "program": "dft", "energy_above_hull_meV_per_atom": 62, "magnetic_order": "none"}, "notes_on_the_results": {"notes": ["By Löwdin's projections, Al1's p orbital along the axis of Vzz holds 1.01 electrons, and the two across it 0.76 each on average; Al2's p orbital along the axis of Vzz holds 0.97 electrons, and the two across it 0.79 each on average. These counts move charge from anions to cations, so they compare only between sites with like neighbours, and to about 0.03 electron. In our tests such counts followed large changes of a gradient, but not always those of about 10%.", "At Ti and V, a coarser mesh of k-points may change the gradient by up to a quarter, or by 0.04 × 10²¹ V/m² where it is small."]}, "run_times": {"this_property": ["r²SCAN single point with electric field gradients, 2 runs (7 atoms): 6 s (1,800 k-points) and 15 s (3,750 k-points) on 16 vCPUs (AMD EPYC).", "r²SCAN single point (7 atoms, 832 k-points): 18 s on 4 vCPUs (AMD EPYC).", "Together these used 6.8 vCPU-minutes."]}}